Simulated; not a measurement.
{"material": "amorphous Hf₀.₉Mg₀.₁O₁.₃₈N₀.₃₅ on SiGe", "family": "amorphous insulators on silicon, germanium and other cubic channels", "design": {"channel": "SiGe", "host": "Hf", "guest": "Mg", "share": 0.1, "nitrogen": 0.2}, "what": "one periodic stack of amorphous Hf₀.₉Mg₀.₁O₁.₃₈N₀.₃₅ and SiGe(001), with two interfaces", "formula": "Hf40Mg4Ge44N18O73Si44", "method": "A stack is periodic, with two abrupt interfaces on SiGe(001), and has no native oxide, interlayer, hydrogen or fixed charge. The insulator has just enough extra anions to take the electrons of the faces' cut bonds. The channel is an unstrained, ordered cell of eight atoms, and not a random alloy. The insulator was melted and quenched between the faces by the learned potential PET-MAD, with every mass set to 25 u, under restraints that keep the channel whole, its back bonds free of anions, the anions apart and the film unpolarised. Then r²SCAN relaxed it for up to about eight steps at one k-point, with the channel's inner planes held, and lined up the two sides by the potentials at their atoms. The insulator's edges are medians over 6 cells of the glass alone, which PET-MAD quenched and r²SCAN relaxed. They are from PBE0 with 1/ε∞ of exact exchange, in one snapshot of PET-MAD's zero-point and 300 K vibrations. The channel's edges are HSE06's at r²SCAN's lattice, with the valence edge raised as spin–orbit coupling raises r²SCAN's. The code is our DFT code, but for the channel's lattice and spin–orbit shift and the glass's ε∞, which are VASP's.", "check_against_measurements": {"summary": "This method failed its check, against internal photoemission from one group on 12 channels and photoemission from seven groups on silicon. Between channels, a change in the insulator's conduction edge over the channel's valence edge was 0.68 eV off (root mean square), where 0.5 was allowed and predicting no change gives 0.70. A change of insulator was 0.69 eV off for electrons, against 0.64, and 0.87 for holes, against 0.92. Without silica, both were about twice as far off as predicting no change. Against internal photoemission, the conduction edges of insulators other than silica lay 0.5 eV too low on silicon, on average, and 0.5 eV too high on germanium. Barriers for holes were 0.7 eV too high on average, and Al₂O₃'s and HfO₂'s on silicon 0.9 to 2.3 eV too high. Nine of the alloy channels weren't compared, SiGe among them. The channel's gap, which the barrier for electrons subtracts, is unchecked, as are the density, the permittivity and the bonds.", "properties": {}}, "caveats": ["The potential feels no long-range field, and it sets where the ions near the interface end up, and so the interface's dipole. Melting eight pairs again in r²SCAN moved their mean barriers by up to 0.7 eV, and the standard errors leave that out.", "A stack has a gap if r²SCAN gives it over 0.3 eV at its one k-point. The others are averaged in, and the mean is unsound if they are the majority.", "By our own rule, a cell is partly crystallised if its cations' strongest Bragg peak is over half a perfect crystal's. Glassy ones have 0.15 to 0.4 of it, and some lie between.", "The hybrid's gaps of these glasses can miss those of real films by about 2 eV either way. Silica's is 9.9 eV against a measured 8.9 (Afanas'ev and Stesmans, 2000)."], "this_stack": {"electron_barrier_ev": 1.825, "hole_barrier_ev": 2.051, "r2scan_gap_at_one_k_point_ev": 0.933}, "mean_of_all_stacks": {"electron_barrier_ev": 1.628, "hole_barrier_ev": 2.249, "percent_with_a_gap": 70.0}, "partly_crystallised": false, "strongest_bragg_peak_of_the_cations": 0.337, "mean_atom_of_the_channel_faces": {"bonds_to_insulator_anions": 2.0, "bonds_to_insulator_cations": 0.062, "bonds_along_the_face": 0.0, "share_with_under_four_bonds": 0.062}, "largest_force_left_ev_angstrom": 0.123, "quench_ps": 13.8, "structure_from_learned_potential": {"lattice_angstrom": [[11.106, 0.0, 0.0], [0.0, 11.106, 0.0], [0.0, 0.0, 30.333]], "sites_fractional": [["Si", 0.9938, 0.007, 0.4546], ["Ge", 0.2123, 0.2051, 0.4677], ["Si", 0.9857, 0.4697, 0.4611], ["Ge", 0.2655, 0.7826, 0.4478], ["Si", 0.5012, 0.9555, 0.4612], ["Ge", 0.7621, 0.274, 0.4684], ["Si", 0.4892, 0.517, 0.4611], ["Ge", 0.8007, 0.7991, 0.4478], ["Si", 0.1203, 0.361, 0.4156], ["Ge", 0.3909, 0.1223, 0.4225], ["Si", 0.1141, 0.8885, 0.4079], ["Ge", 0.3792, 0.6269, 0.4078], ["Si", 0.6157, 0.3812, 0.4197], ["Ge", 0.8719, 0.1386, 0.4135], ["Si", 0.6262, 0.87, 0.4074], ["Ge", 0.8949, 0.6231, 0.4146], ["Si", 0.0019, 0.2499, 0.366], ["Ge", 0.257, 0.0097, 0.3683], ["Si", 0.0058, 0.7507, 0.3651], ["Ge", 0.2416, 0.4951, 0.368], ["Si", 0.5034, 0.2517, 0.371], ["Ge", 0.7488, 0.0081, 0.3665], ["Si", 0.5041, 0.749, 0.3633], ["Ge", 0.7462, 0.5032, 0.3705], ["Si", 0.1223, 0.125, 0.3204], ["Ge", 0.3778, 0.375, 0.3204], ["Si", 0.1223, 0.625, 0.3204], ["Ge", 0.3778, 0.875, 0.3204], ["Si", 0.6223, 0.125, 0.3204], ["Ge", 0.8778, 0.375, 0.3204], ["Si", 0.6223, 0.625, 0.3204], ["Ge", 0.8778, 0.875, 0.3204], ["Si", 0.0027, 0.0, 0.2746], ["Ge", 0.2472, 0.25, 0.2746], ["Si", 0.0027, 0.5, 0.2746], ["Ge", 0.2472, 0.75, 0.2746], ["Si", 0.5027, 0.0, 0.2746], ["Ge", 0.7472, 0.25, 0.2746], ["Si", 0.5027, 0.5, 0.2746], ["Ge", 0.7472, 0.75, 0.2746], ["Si", 0.1223, 0.375, 0.2288], ["Ge", 0.3778, 0.125, 0.2288], ["Si", 0.1223, 0.875, 0.2288], ["Ge", 0.3778, 0.625, 0.2288], ["Si", 0.6223, 0.375, 0.2288], ["Ge", 0.8778, 0.125, 0.2288], ["Si", 0.6223, 0.875, 0.2288], ["Ge", 0.8778, 0.625, 0.2288], ["Si", 0.0027, 0.25, 0.1831], ["Ge", 0.2472, 0.0, 0.1831], ["Si", 0.0027, 0.75, 0.1831], ["Ge", 0.2472, 0.5, 0.1831], ["Si", 0.5027, 0.25, 0.1831], ["Ge", 0.7472, 0.0, 0.1831], ["Si", 0.5027, 0.75, 0.1831], ["Ge", 0.7472, 0.5, 0.1831], ["Si", 0.1223, 0.125, 0.1373], ["Ge", 0.3778, 0.375, 0.1373], ["Si", 0.1223, 0.625, 0.1373], ["Ge", 0.3778, 0.875, 0.1373], ["Si", 0.6223, 0.125, 0.1373], ["Ge", 0.8778, 0.375, 0.1373], ["Si", 0.6223, 0.625, 0.1373], ["Ge", 0.8778, 0.875, 0.1373], ["Si", 0.0064, 0.9997, 0.09], ["Ge", 0.257, 0.2375, 0.0905], ["Si", 0.0112, 0.4988, 0.0924], ["Ge", 0.2502, 0.7455, 0.0894], ["Si", 0.5052, 0.0007, 0.0898], ["Ge", 0.7455, 0.2487, 0.0935], ["Si", 0.5095, 0.4984, 0.0891], ["Ge", 0.7447, 0.7524, 0.0911], ["Si", 0.1313, 0.3654, 0.048], ["Ge", 0.3944, 0.1257, 0.0397], ["Si", 0.1279, 0.8743, 0.0439], ["Ge", 0.3931, 0.6304, 0.0417], ["Si", 0.6307, 0.3673, 0.0439], ["Ge", 0.8801, 0.134, 0.0482], ["Si", 0.6229, 0.8773, 0.0424], ["Ge", 0.894, 0.6406, 0.0517], ["Si", 0.9815, 0.2765, 0.0029], ["Ge", 0.277, 0.975, 0.9974], ["Si", 0.0003, 0.7596, 0.9974], ["Ge", 0.2831, 0.4676, 0.0044], ["Si", 0.5176, 0.2513, 0.9895], ["Ge", 0.732, 0.0325, 0.001], ["Si", 0.4967, 0.7722, 0.9913], ["Ge", 0.7911, 0.4876, 0.0121], ["N", 0.2115, 0.494, 0.5794], ["N", 0.447, 0.7941, 0.5698], ["O", 0.2369, 0.1441, 0.8696], ["O", 0.3562, 0.6506, 0.8829], ["Hf", 0.7095, 0.8473, 0.8191], ["Hf", 0.7619, 0.5299, 0.7669], ["Hf", 0.4425, 0.8238, 0.8957], ["O", 0.6994, 0.4887, 0.7043], ["Mg", 0.8604, 0.0427, 0.7589], ["Hf", 0.3303, 0.3022, 0.5841], ["Hf", 0.9626, 0.9627, 0.6717], ["O", 0.2331, 0.2523, 0.5259], ["Hf", 0.2726, 0.0485, 0.6342], ["Hf", 0.0211, 0.459, 0.5744], ["Hf", 0.4709, 0.5603, 0.8365], ["N", 0.0199, 0.8263, 0.7189], ["O", 0.3064, 0.8455, 0.7435], ["Hf", 0.5913, 0.7479, 0.5337], ["N", 0.5847, 0.9153, 0.7718], ["O", 0.486, 0.3837, 0.5724], ["Hf", 0.6998, 0.804, 0.7091], ["O", 0.5406, 0.3642, 0.6739], ["N", 0.0922, 0.0945, 0.4857], ["Hf", 0.5478, 0.0969, 0.7677], ["Hf", 0.5123, 0.5277, 0.7123], ["Hf", 0.7516, 0.261, 0.8164], ["O", 0.7612, 0.2477, 0.8844], ["O", 0.8655, 0.3976, 0.4755], ["O", 0.5151, 0.2625, 0.9315], ["O", 0.5069, 0.9865, 0.8972], ["Mg", 0.7613, 0.9799, 0.529], ["O", 0.5362, 0.7604, 0.8408], ["O", 0.7127, 0.5848, 0.9755], ["Hf", 0.0624, 0.2464, 0.6652], ["O", 0.7412, 0.9933, 0.8623], ["O", 0.9987, 0.1157, 0.7163], ["Mg", 0.8829, 0.316, 0.9206], ["O", 0.7214, 0.1526, 0.7574], ["O", 0.0414, 0.3586, 0.894], ["O", 0.7833, 0.7661, 0.8791], ["Hf", 0.4713, 0.7656, 0.6387], ["Hf", 0.4339, 0.4218, 0.9168], ["O", 0.5629, 0.5792, 0.7786], ["O", 0.6336, 0.8705, 0.6457], ["Hf", 0.7206, 0.6137, 0.9129], ["Hf", 0.0522, 0.5085, 0.9372], ["O", 0.8035, 0.9518, 0.7062], ["Hf", 0.2962, 0.2617, 0.8248], ["O", 0.3746, 0.4615, 0.4883], ["O", 0.2401, 0.161, 0.6861], ["O", 0.0284, 0.4152, 0.6413], ["O", 0.6759, 0.0594, 0.5817], ["N", 0.8782, 0.9195, 0.4748], ["Hf", 0.1585, 0.987, 0.8429], ["O", 0.9067, 0.0662, 0.5524], ["N", 0.524, 0.7253, 0.7092], ["O", 0.0854, 0.6008, 0.7959], ["O", 0.5573, 0.7424, 0.9426], ["O", 0.115, 0.3425, 0.721], ["Hf", 0.1919, 0.7908, 0.6973], ["Hf", 0.1956, 0.4896, 0.7492], ["Hf", 0.8048, 0.1908, 0.587], ["N", 0.06, 0.5103, 0.5072], ["Mg", 0.1219, 0.144, 0.9201], ["O", 0.8721, 0.3231, 0.6964], ["O", 0.2397, 0.4692, 0.9465], ["O", 0.1704, 0.2023, 0.6079], ["O", 0.0215, 0.0101, 0.8849], ["O", 0.2212, 0.7243, 0.5084], ["O", 0.9151, 0.866, 0.6209], ["O", 0.6216, 0.1376, 0.9787], ["O", 0.2135, 0.9958, 0.57], ["O", 0.3824, 0.8553, 0.9714], ["Hf", 0.633, 0.1134, 0.8989], ["O", 0.165, 0.091, 0.7904], ["N", 0.4583, 0.574, 0.6467], ["Hf", 0.8094, 0.7348, 0.6062], ["O", 0.783, 0.6805, 0.6696], ["O", 0.878, 0.5258, 0.9053], ["N", 0.3658, 0.4338, 0.7353], ["O", 0.5634, 0.6152, 0.4904], ["N", 0.7684, 0.7179, 0.7716], ["Hf", 0.0711, 0.1315, 0.5536], ["O", 0.6405, 0.6358, 0.5872], ["Hf", 0.8728, 0.4946, 0.6699], ["O", 0.3304, 0.6419, 0.7961], ["Hf", 0.5751, 0.0549, 0.6374], ["O", 0.5936, 0.1669, 0.8323], ["O", 0.7146, 0.1758, 0.6485], ["O", 0.757, 0.4036, 0.6208], ["Hf", 0.8725, 0.918, 0.9031], ["N", 0.5308, 0.1422, 0.7024], ["O", 0.0771, 0.6505, 0.9756], ["Hf", 0.5884, 0.4695, 0.613], ["O", 0.1458, 0.9404, 0.6584], ["O", 0.3085, 0.3645, 0.6467], ["O", 0.8525, 0.435, 0.8164], ["O", 0.2878, 0.8653, 0.8605], ["O", 0.667, 0.3643, 0.7713], ["N", 0.3703, 0.8852, 0.4777], ["Hf", 0.209, 0.6953, 0.8417], ["N", 0.9131, 0.4044, 0.9815], ["Hf", 0.6931, 0.2793, 0.7026], ["Hf", 0.9634, 0.7533, 0.773], ["O", 0.9135, 0.1865, 0.8018], ["O", 0.3892, 0.1968, 0.7723], ["O", 0.4147, 0.9458, 0.6489], ["O", 0.5921, 0.934, 0.5033], ["O", 0.9175, 0.5901, 0.6018], ["O", 0.9707, 0.2906, 0.5631], ["O", 0.0893, 0.8235, 0.821], ["O", 0.2853, 0.7403, 0.6388], ["O", 0.7372, 0.2314, 0.5233], ["O", 0.9979, 0.1995, 0.9581], ["Hf", 0.0604, 0.2166, 0.7674], ["N", 0.1445, 0.356, 0.8057], ["O", 0.1018, 0.5902, 0.8798], ["O", 0.8772, 0.9056, 0.7994], ["O", 0.768, 0.0157, 0.9428], ["N", 0.1781, 0.6034, 0.6984], ["O", 0.9156, 0.5535, 0.7327], ["Hf", 0.2338, 0.5438, 0.5168], ["O", 0.413, 0.3752, 0.9873], ["O", 0.9526, 0.1296, 0.6323], ["N", 0.5767, 0.5181, 0.8911], ["O", 0.2136, 0.0284, 0.9507], ["O", 0.4195, 0.155, 0.6096], ["O", 0.7546, 0.8081, 0.5485], ["Hf", 0.0221, 0.4591, 0.8391], ["Hf", 0.2734, 0.549, 0.644], ["Hf", 0.3051, 0.8612, 0.5405], ["O", 0.9271, 0.8306, 0.9591], ["Hf", 0.4553, 0.7774, 0.767], ["Hf", 0.3858, 0.2674, 0.7022], ["N", 0.3829, 0.3992, 0.8544]]}, "structure_after_r2scan": {"lattice_angstrom": [[11.106, 0.0, 0.0], [0.0, 11.106, 0.0], [0.0, 0.0, 30.333]], "sites_fractional": [["Si", 0.9899, 0.0055, 0.4539], ["Ge", 0.2046, 0.2057, 0.4673], ["Si", 0.9765, 0.468, 0.4601], ["Ge", 0.2619, 0.7797, 0.448], ["Si", 0.4906, 0.9562, 0.4611], ["Ge", 0.7554, 0.2714, 0.4662], ["Si", 0.4799, 0.5176, 0.4602], ["Ge", 0.7969, 0.8002, 0.4462], ["Si", 0.1137, 0.359, 0.4154], ["Ge", 0.3844, 0.124, 0.4234], ["Si", 0.1115, 0.8838, 0.4084], ["Ge", 0.3744, 0.6278, 0.4067], ["Si", 0.6098, 0.381, 0.4199], ["Ge", 0.8683, 0.1374, 0.4124], ["Si", 0.6178, 0.8697, 0.4082], ["Ge", 0.8909, 0.6231, 0.4135], ["Si", 0.9988, 0.2479, 0.365], ["Ge", 0.2546, 0.0067, 0.3686], ["Si", 0.0041, 0.7487, 0.3645], ["Ge", 0.2384, 0.4923, 0.3677], ["Si", 0.5, 0.251, 0.3707], ["Ge", 0.746, 0.0042, 0.3664], ["Si", 0.5022, 0.7476, 0.3626], ["Ge", 0.7433, 0.5008, 0.3703], ["Si", 0.1223, 0.125, 0.3204], ["Ge", 0.3778, 0.375, 0.3204], ["Si", 0.1223, 0.625, 0.3204], ["Ge", 0.3778, 0.875, 0.3204], ["Si", 0.6223, 0.125, 0.3204], ["Ge", 0.8778, 0.375, 0.3204], ["Si", 0.6223, 0.625, 0.3204], ["Ge", 0.8778, 0.875, 0.3204], ["Si", 0.0027, 0.0, 0.2746], ["Ge", 0.2472, 0.25, 0.2746], ["Si", 0.0027, 0.5, 0.2746], ["Ge", 0.2472, 0.75, 0.2746], ["Si", 0.5027, 0.0, 0.2746], ["Ge", 0.7472, 0.25, 0.2746], ["Si", 0.5027, 0.5, 0.2746], ["Ge", 0.7472, 0.75, 0.2746], ["Si", 0.1223, 0.375, 0.2288], ["Ge", 0.3778, 0.125, 0.2288], ["Si", 0.1223, 0.875, 0.2288], ["Ge", 0.3778, 0.625, 0.2288], ["Si", 0.6223, 0.375, 0.2288], ["Ge", 0.8778, 0.125, 0.2288], ["Si", 0.6223, 0.875, 0.2288], ["Ge", 0.8778, 0.625, 0.2288], ["Si", 0.0027, 0.25, 0.1831], ["Ge", 0.2472, 0.0, 0.1831], ["Si", 0.0027, 0.75, 0.1831], ["Ge", 0.2472, 0.5, 0.1831], ["Si", 0.5027, 0.25, 0.1831], ["Ge", 0.7472, 0.0, 0.1831], ["Si", 0.5027, 0.75, 0.1831], ["Ge", 0.7472, 0.5, 0.1831], ["Si", 0.1223, 0.125, 0.1373], ["Ge", 0.3778, 0.375, 0.1373], ["Si", 0.1223, 0.625, 0.1373], ["Ge", 0.3778, 0.875, 0.1373], ["Si", 0.6223, 0.125, 0.1373], ["Ge", 0.8778, 0.375, 0.1373], ["Si", 0.6223, 0.625, 0.1373], ["Ge", 0.8778, 0.875, 0.1373], ["Si", 0.0045, 0.9996, 0.0902], ["Ge", 0.255, 0.2393, 0.0907], ["Si", 0.0084, 0.5007, 0.0924], ["Ge", 0.2484, 0.7465, 0.0894], ["Si", 0.5033, 0.0016, 0.09], ["Ge", 0.7441, 0.2487, 0.0937], ["Si", 0.5075, 0.4986, 0.0891], ["Ge", 0.7435, 0.7533, 0.0916], ["Si", 0.1252, 0.364, 0.0478], ["Ge", 0.3894, 0.125, 0.0398], ["Si", 0.1228, 0.8731, 0.0433], ["Ge", 0.3882, 0.6287, 0.041], ["Si", 0.6273, 0.366, 0.044], ["Ge", 0.8767, 0.1315, 0.0479], ["Si", 0.619, 0.8758, 0.0423], ["Ge", 0.8876, 0.6383, 0.0509], ["Si", 0.9751, 0.2744, 0.0026], ["Ge", 0.2702, 0.9757, 0.9978], ["Si", 0.9953, 0.7561, 0.9975], ["Ge", 0.2776, 0.4652, 0.005], ["Si", 0.5126, 0.2504, 0.9903], ["Ge", 0.7261, 0.0316, 0.0014], ["Si", 0.4888, 0.7728, 0.9916], ["Ge", 0.7846, 0.4854, 0.0116], ["N", 0.1973, 0.4893, 0.5788], ["N", 0.4323, 0.8049, 0.5696], ["O", 0.2266, 0.1412, 0.8685], ["O", 0.3455, 0.6482, 0.8831], ["Hf", 0.6984, 0.8457, 0.8193], ["Hf", 0.7488, 0.5282, 0.7674], ["Hf", 0.432, 0.8212, 0.8958], ["O", 0.686, 0.4857, 0.7055], ["Mg", 0.8496, 0.0418, 0.7582], ["Hf", 0.3139, 0.3026, 0.5854], ["Hf", 0.9489, 0.9614, 0.671], ["O", 0.2217, 0.255, 0.5256], ["Hf", 0.2587, 0.0471, 0.635], ["Hf", 0.0047, 0.46, 0.5739], ["Hf", 0.4584, 0.558, 0.8363], ["N", 0.0066, 0.8242, 0.7183], ["O", 0.2924, 0.8434, 0.7444], ["Hf", 0.575, 0.751, 0.5336], ["N", 0.575, 0.9125, 0.7708], ["O", 0.4683, 0.3864, 0.5727], ["Hf", 0.6863, 0.804, 0.7094], ["O", 0.5255, 0.3658, 0.674], ["N", 0.0869, 0.0931, 0.4853], ["Hf", 0.5381, 0.0945, 0.7674], ["Hf", 0.4974, 0.5254, 0.7134], ["Hf", 0.7408, 0.2591, 0.8163], ["O", 0.7526, 0.2449, 0.8843], ["O", 0.8553, 0.3974, 0.4744], ["O", 0.5077, 0.2604, 0.9326], ["O", 0.5012, 0.982, 0.8964], ["Mg", 0.7531, 0.9758, 0.5273], ["O", 0.5241, 0.7594, 0.8405], ["O", 0.7042, 0.5787, 0.9741], ["Hf", 0.0423, 0.2494, 0.6653], ["O", 0.7349, 0.9911, 0.8624], ["O", 0.9858, 0.1153, 0.7156], ["Mg", 0.8747, 0.3144, 0.9204], ["O", 0.7104, 0.1516, 0.7567], ["O", 0.0355, 0.3546, 0.8943], ["O", 0.774, 0.7627, 0.8789], ["Hf", 0.4583, 0.7645, 0.6384], ["Hf", 0.4266, 0.42, 0.9172], ["O", 0.5504, 0.5796, 0.7787], ["O", 0.6208, 0.8688, 0.6455], ["Hf", 0.7134, 0.6086, 0.9121], ["Hf", 0.0488, 0.5041, 0.9375], ["O", 0.7903, 0.9527, 0.7053], ["Hf", 0.2871, 0.2595, 0.8249], ["O", 0.3643, 0.4594, 0.486], ["O", 0.2271, 0.1593, 0.6863], ["O", 0.0153, 0.42, 0.6406], ["O", 0.6667, 0.0508, 0.5814], ["N", 0.8684, 0.9233, 0.4727], ["Hf", 0.1472, 0.9828, 0.8427], ["O", 0.9, 0.0606, 0.5512], ["N", 0.5109, 0.7247, 0.7092], ["O", 0.0729, 0.5969, 0.7966], ["O", 0.5476, 0.7401, 0.9432], ["O", 0.1007, 0.342, 0.721], ["Hf", 0.1794, 0.7909, 0.6973], ["Hf", 0.1833, 0.4872, 0.7501], ["Hf", 0.794, 0.1826, 0.5851], ["N", 0.0494, 0.5075, 0.5066], ["Mg", 0.1134, 0.1418, 0.9197], ["O", 0.8592, 0.3216, 0.6929], ["O", 0.2344, 0.4658, 0.9468], ["O", 0.1555, 0.2023, 0.6082], ["O", 0.0133, 0.0056, 0.8857], ["O", 0.2147, 0.7174, 0.5071], ["O", 0.8981, 0.8658, 0.6205], ["O", 0.6162, 0.1367, 0.9789], ["O", 0.1991, 0.9959, 0.5701], ["O", 0.3749, 0.856, 0.9724], ["Hf", 0.6259, 0.1104, 0.8992], ["O", 0.1521, 0.0835, 0.7895], ["N", 0.4399, 0.5743, 0.6481], ["Hf", 0.7915, 0.7361, 0.606], ["O", 0.7688, 0.679, 0.6696], ["O", 0.8698, 0.5197, 0.9042], ["N", 0.3545, 0.4286, 0.7374], ["O", 0.5501, 0.616, 0.4911], ["N", 0.7566, 0.7172, 0.7711], ["Hf", 0.0617, 0.1314, 0.553], ["O", 0.6138, 0.646, 0.59], ["Hf", 0.8568, 0.4991, 0.6692], ["O", 0.3164, 0.6382, 0.7964], ["Hf", 0.5606, 0.0552, 0.6365], ["O", 0.5842, 0.1627, 0.8324], ["O", 0.6946, 0.1859, 0.6443], ["O", 0.74, 0.4214, 0.6214], ["Hf", 0.8637, 0.914, 0.9032], ["N", 0.5211, 0.1429, 0.7019], ["O", 0.0726, 0.6478, 0.9752], ["Hf", 0.5687, 0.4728, 0.6138], ["O", 0.1314, 0.9386, 0.658], ["O", 0.2932, 0.3647, 0.6475], ["O", 0.8404, 0.4327, 0.8164], ["O", 0.2766, 0.8628, 0.861], ["O", 0.6533, 0.3616, 0.7715], ["N", 0.3611, 0.8858, 0.4784], ["Hf", 0.1973, 0.6928, 0.8423], ["N", 0.9064, 0.4018, 0.9815], ["Hf", 0.6796, 0.2786, 0.7017], ["Hf", 0.9514, 0.7496, 0.7725], ["O", 0.9032, 0.1859, 0.8009], ["O", 0.3785, 0.1916, 0.7725], ["O", 0.4008, 0.945, 0.6504], ["O", 0.5838, 0.9338, 0.5021], ["O", 0.9034, 0.5951, 0.5997], ["O", 0.9558, 0.2902, 0.5632], ["O", 0.0773, 0.8201, 0.821], ["O", 0.269, 0.7388, 0.6375], ["O", 0.7293, 0.2207, 0.5202], ["O", 0.9898, 0.1959, 0.9581], ["Hf", 0.0515, 0.2127, 0.7674], ["N", 0.1339, 0.3529, 0.8061], ["O", 0.0921, 0.5868, 0.8804], ["O", 0.8653, 0.9036, 0.7986], ["O", 0.7603, 0.0111, 0.9432], ["N", 0.1682, 0.6035, 0.6996], ["O", 0.9018, 0.5521, 0.7331], ["Hf", 0.2233, 0.537, 0.5163], ["O", 0.4085, 0.3744, 0.9881], ["O", 0.9366, 0.1277, 0.6317], ["N", 0.5679, 0.5155, 0.8898], ["O", 0.214, 0.033, 0.9503], ["O", 0.4068, 0.1541, 0.6101], ["O", 0.7425, 0.8018, 0.546], ["Hf", 0.0101, 0.4563, 0.8398], ["Hf", 0.2563, 0.55, 0.6439], ["Hf", 0.2882, 0.8605, 0.5402], ["O", 0.9205, 0.8263, 0.9592], ["Hf", 0.4428, 0.7762, 0.7671], ["Hf", 0.3721, 0.2654, 0.7023], ["N", 0.3732, 0.396, 0.8552]]}, "definitions": "The barrier for holes is the channel's valence edge less the insulator's, and that for electrons is the insulator's conduction edge less the channel's. By our own rule, the glass's valence edge passes over one filled level for every 20 anions, which in oxides usually puts it 0.2 to 0.7 eV under the highest, and with nitrogen can put it further. Its conduction edge passes over up to as many empty levels that are spread over fewer than ten atoms.", "run_times": ["r²SCAN and HSE06 on the channel's crystal in our DFT code (8 atoms): 40 s on 16 vCPUs (AMD EPYC).", "melt, quench and vibrations of the glass with PET-MAD, 6 runs (109 atoms): 1,259 to 2,112 s each on 4 vCPUs (AMD EPYC, Intel Xeon).", "r²SCAN relaxation of the glass in our DFT code, 6 runs (109 atoms): 216 to 1,172 s each on 16 vCPUs (AMD EPYC, Intel Xeon).", "levels of the glass in our DFT code, once with HSE06 and twice with dielectric-dependent PBE0, 6 runs (109 atoms): 766 to 1,844 s each on 16 vCPUs (Intel Xeon).", "melt and quench of the insulator on the channel with PET-MAD, 10 runs (223 atoms): 515 to 1,084 s each on 16 vCPUs (AMD EPYC, Intel Xeon).", "r²SCAN relaxation of the stack in our DFT code, 10 runs (223 atoms): 177 to 612 s each on 16 vCPUs (AMD EPYC, Intel Xeon)."]}